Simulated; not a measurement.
{"formula": "Bi3FeMo2O12", "space_group": "C2/c", "property": "relaxed structure and ground state", "method": {"name": "PBE", "program": "dft", "in_general": "The crystal is relaxed with density functional theory in a plane-wave PAW code, using PBE, a GGA functional, with spin. DFT starts from a learned potential's guess (PET-MAD or PET-OMat) where that lies near the starting structure, and from the starting structure too where the guess goes far. A few collinear magnetic orders are tried wherever a moment survives, and the relaxation keeps the starting symmetry unless such an order lowers it. All this is at 0 K, for perfectly ordered crystals, without zero-point energy, spin–orbit coupling, a Hubbard U or long-range dispersion forces.", "caveats": ["Spin–orbit coupling, which is left out, may narrow or close this gap. In our tests on 266 insulators with bismuth, pooled over methods from PBE and r²SCAN to hybrids and G₀W₀, it took 0.45 eV off the gap in the median, and up to 1.7."]}, "values": {"volume_Å3_per_atom": 14.36, "density_g_per_cm3": 6.85, "formation_energy_eV_per_atom": -1.618, "band_gap_eV": 1.37, "least_direct_gap_eV": 1.39, "magnetic_order": "antiferromagnetic", "net_spin_moment_μB_per_formula_unit": 0.0, "largest_atomic_spin_moment_μB": 3.58}, "structure": {"cell": {"a": 17.089, "b": 11.888, "c": 5.341, "beta": 107.65}, "sites": [["Bi", "4e", 0, 0.1567, 0.25], ["Bi", "8f", 0.1513, 0.3888, 0.4065], ["Fe", "4e", 0, 0.6203, 0.25], ["Mo", "8f", 0.1683, 0.1288, 0.9254], ["O", "8f", 0.0487, 0.2983, 0.5259], ["O", "8f", 0.0882, 0.4566, 0.0001], ["O", "8f", 0.0911, 0.0494, 0.7007], ["O", "8f", 0.1164, 0.2085, 0.122], ["O", "8f", 0.2156, 0.2121, 0.7389], ["O", "8f", 0.2467, 0.043, 0.1395]], "relaxed_in": "PBE", "starting_structure": "a calculated one from the Materials Project", "before_relaxation": {"space_group": "C2/c", "cell": {"a": 17.137, "b": 11.834, "c": 5.348, "beta": 107.61}, "sites": [["Bi", "4e", 0, 0.1559, 0.25], ["Bi", "8f", 0.1519, 0.3876, 0.41], ["Fe", "4e", 0, 0.6181, 0.25], ["Mo", "8f", 0.1681, 0.1284, 0.9244], ["O", "8f", 0.0498, 0.2967, 0.5293], ["O", "8f", 0.0879, 0.4585, 0.0076], ["O", "8f", 0.0904, 0.0475, 0.6969], ["O", "8f", 0.1158, 0.2095, 0.1231], ["O", "8f", 0.2167, 0.2124, 0.737], ["O", "8f", 0.247, 0.0416, 0.1417]]}}, "notes_on_the_results": {"notes": ["Relaxed Bi₃FeMo₂O₁₂: space group C2/c, 36 atoms in the primitive cell, 14.36 Å³ per atom, 6.85 g/cm³", "Neighbours: Bi1 has 8 O (4 at 2.23 to 2.37 and 4 at 2.75 to 2.96 Å). Bi2 has 8 O (3 at 2.26 to 2.31 and 5 at 2.59 to 2.88 Å). Fe has 4 O (2 at 1.91 and 2 at 1.92 Å) [FeO₄ tetrahedron, angles 102 to 123°]. Mo has 4 O at 1.76 to 1.83 Å [MoO₄ tetrahedron, angles 106 to 115°]. O1 and O2 have 1 Fe at 1.91 to 1.92 Å and 2 Bi at 2.23 to 2.31 Å. O3, O5 and O6 have 1 Mo at 1.76 to 1.79 Å and 2 Bi at 2.59 to 2.96 Å. O4 has 1 Mo at 1.83 Å and 2 Bi at 2.37 and 2.59 Å. The shortest Bi–Fe distance is 3.60 Å, Bi–Bi 3.70 Å, Bi–Mo 3.80 Å, Fe–Fe 3.91 Å and Mo–Mo 3.92 Å.", "Formation energy: −1.618 eV per atom, from rhombohedral Bi (space group R-3m), ferromagnetic bcc Fe (space group Im-3m), bcc Mo (space group Im-3m) and O₂ molecules.", "Magnetism: antiferromagnetic, with no net moment. Spins are opposed in half of the Fe–Fe pairs at 3.91 Å and in all at 5.34 Å. The spins form (1 1 −1) layers 1.3 to 3.6 Å apart, two up and two down. The moments within atomic spheres, whose radii are about 0.4 of each atom's shortest bond and so grow with it, are Fe ±3.58, O1 ±0.15, O2 ±0.15 μB.", "This is the lowest state found from ten collinear starts. On the structure relaxed from parallel spins, rougher runs with fewer k-points give the states these energies in meV per Fe, by the share of Fe–Fe pairs that are opposed: this order (half at 3.92 Å and none at 8.70 Å), −13.3; half at 3.92 Å and half at 8.70 Å, −13.2; half at 3.92 Å and all at 8.70 Å, −13.2; all at 3.92 Å and all at 8.70 Å, −5.1; parallel, 0. With each relaxed and with the full k-points, this state lies 13.5 meV per Fe below parallel spins. The list leaves out further states, from −5.0 up.", "Band gap (PBE): 1.37 eV, indirect. The least direct gap is 1.39 eV. That is in the zone of the magnetic cell, which is twice as large as the crystal's primitive cell and folds its bands. Spin–orbit coupling, which is left out, may narrow or close this gap. In our tests on 266 insulators with bismuth, pooled over methods from PBE and r²SCAN to hybrids and G₀W₀, it took 0.45 eV off the gap in the median, and up to 1.7."]}, "run_times": {"this_calculation": ["The learned potential PET-OMat, first guess at the structure, which DFT may not use (36 atoms): 9 s on 4 vCPUs (Intel Xeon).", "PBE single point, 8 runs (spin-polarised): from 9 s (36 atoms, 24 k-points) to 16 s (72 atoms, 6 k-points, light settings) on 16 vCPUs (AMD EPYC), summing to 1.7 min.", "PBE single point, 5 runs (36 atoms, light settings): from 8 s (12 k-points) to 23 s (18 k-points, spin-polarised) on 4 vCPUs (AMD EPYC), summing to 75 s.", "PBE relaxation, 5 runs (spin-polarised): from 17 s (36 atoms, 24 k-points, 5 steps) to 2.9 min (72 atoms, 48 k-points, 5 steps) on 16 vCPUs, summing to 4.5 min.", "PBE single point with band energies, 3 runs (72 atoms, 48 k-points, spin-polarised): from 94 s (bands at 15 k-points) to 2.4 min (bands at 44 k-points) on 16 vCPUs (AMD EPYC), summing to 6.0 min.", "Together these used 3.4 vCPU-hours."]}}